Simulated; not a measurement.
{"formula": "CaSO4", "space_group": "Cmcm", "property": "point defect", "of": {"defect": "Na on Ca's site"}, "method": {"name": "HSE06 supercell at one k-point, with the atoms held where r²SCAN left them after a search in PBEsol, and corrected for its size", "program": "VASP 6.6.1, with our DFT code for the band gap and the permittivities, and pydefect 0.10.1 for the correction", "known_error": "Only two deep acceptors' levels were checked, which were 0.06 and 0.13 eV deeper than measured; it binds localised holes less deeply than our study in r²SCAN, by up to 2 eV in the widest gaps."}, "notes": ["Charges from +1 to −1 were calculated, in a supercell of 72 atoms whose images lie 9.9 Å apart. There, at one mean-value k-point, away from Γ, VASP relaxed six defect structures with PBEsol, and then, with r²SCAN, the best at each charge that the defect held. A relaxation stops, often at its first step in the second functional, once it is predicted to gain under 4 meV more in the first or 8 meV in the second, and that gain is counted. One that runs out of steps may have up to 50 meV left. The size correction (after Kumagai and Oba) uses a static permittivity of 5.8 to 7.3 by axis.", "Only the nearest neighbours are listed, so longer bonds may be left out.", "The remaining notes are on the crystal's structure and ground state.", "The gap in r²SCAN is typically 20 to 30% too narrow, by our tests."], "caution": "Some of these results are doubtful; see the notes after them.", "values": {"host_band_gap_eV": 8.09, "stable_charges": [0, -1], "further_charges_may_be_stable": true, "transition_levels": [{"charges": "0/-1", "above_valence_band_eV": 0.62, "below_conduction_band_eV": 7.47}]}, "structure": {"cell": {"a": 7.005, "b": 6.203, "c": 7.011}, "sites": [["Ca", "4c", 0, 0.1495, 0.25], ["S", "4c", 0, 0.6531, 0.25], ["O", "8f", 0, 0.2036, 0.5813], ["O", "8g", 0.1702, 0.512, 0.25]], "relaxed_in": "r²SCAN", "starting_structure": "a measured one from the Crystallography Open Database"}, "ground_state": {"method": "r²SCAN", "program": "our DFT code", "energy_above_hull_meV_per_atom": 0, "magnetic_order": "none"}, "notes_on_the_results": {"notes": ["VASP then ran HSE06 on two of the defect's structures and on the perfect cell, with the atoms held. Those are the states that were stable in r²SCAN or might become so, and the hybrid hasn't tested any other charge. The valence-band top is the perfect cell's highest level, moved by r²SCAN's step from its k-point to the true top, and the gap of 8.1 eV is HSE06's by our DFT code.", "As the Fermi level rises through the gap, the defect's charge goes from 0 to −1. (0/−1) lies 0.62 eV above the valence-band top and 7.47 eV below the conduction-band bottom. No positive state was found to be stable in the gap (but no starting structure put a second hole into the first one's distortion).", "Counting from the valence-band top, the study from r²SCAN's energies, in the same gap, has (0/−1) at 1.71 eV. That study's energy at a charge of 0 isn't plain r²SCAN's, whose self-interaction tends to spread a carrier. The trapped hole's energy is taken from its orbital, as calculated in the same structure without that carrier.", "At a charge of −1, it has 8 O at 2.37 to 2.62 Å, where Ca had 8 O at 2.35 to 2.55 Å. At a charge of 0, with one unpaired electron and 83% of the atoms' spin on two O, it has 8 O at 2.33 to 2.78 Å, where Ca had 8 O at 2.35 to 2.55 Å.", "With self-interaction taken out, the study in r²SCAN traps a hole 1.71 eV from the valence-band top, at a charge of 0. Methods can differ by half an eV or more on such a carrier, even on one structure.", "HSE06 often makes so wide a gap too narrow, by a few tenths of an eV or, in the widest, by over 2 eV, so levels may lie further from one edge or both than is given, and one just inside the true gap may be missed."]}, "run_times": {"this_property": ["Our DFT code, r²SCAN single point (12 atoms, 72 k-points): 7 s on 4 vCPUs (AMD EPYC).", "Our DFT code, HSE06 single point (12 atoms, 32 k-points): 12 s on 16 vCPUs (AMD EPYC).", "Our DFT code, r²SCAN single point with band energies (12 atoms, 108 k-points, bands at 4 k-points): 8 s on 4 vCPUs (AMD EPYC).", "Our DFT code, r²SCAN DFPT Γ-point phonons, permittivity and Born charges with their ground state (12 atoms, 72 k-points, further k-points of its own for the field's response): 16 s on 16 vCPUs (AMD EPYC).", "pydefect, finite-size charge corrections, 15 runs: 2 to 4 s each on 4 vCPUs, summing to 44 s.", "Its runs, timed or not, include those on the perfect crystal, and the semilocal search for the defect's structures."]}}